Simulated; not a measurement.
{"what": "The least recoil energy that knocks O off a surface, as in sputtering and in the ion step of plasma atomic layer etching", "surface": "bare wurtzite ZnO(10-10)", "kick": "It's given to the O atom, along the outward normal.", "series": "Other records change the material, its ending, the modifier, its coverage, the kicked atoms or the angle.", "method": "Born–Oppenheimer molecular dynamics in plane-wave PAW DFT, with r²SCAN in VASP, a cutoff of 400 eV and no dipole correction. It has Γ alone, Gaussian smearing of 0.08 eV, whose free energy it follows, and the PAW files O and Zn.", "search": "The kicked atoms are given one common velocity, and the rest start still, at 0 K. Velocity Verlet moves them on VASP's forces, with no thermostat and a time step that keeps each move under about 0.1 Å. As bonds stretch, the electrons are solved again from spin-polarised starts, and a lower state is taken. A trial near the threshold then goes back to about where that state became the lower. The energy that it still gains is added to the outward motion of the kicked atoms and their ligands. A trial ends once the leading atom has turned back, or has come clear, with whatever it carries, by 2.5 Å more than the covalent radii's sum and at least 4 Å, or by 0.8 Å less once it's over the whole slab and pulled by under 0.2 eV/Å. One that does neither in 1.6 ps or 700 steps, or that nears the slab's next image, counts as not leaving. One that is clear counts as leaving if it has energy to spare. That is its kinetic energy along the normal, less the binding that remains and the numerical drift of the total energy, of which a hot molecule, or one with atoms that weren't kicked, is charged only its rise's share. The binding comes from the slab and the fragment calculated apart, each neutral and as it stands. Kicks are tried until one that takes it off and one that doesn't lie within 6%. That assumes that a stronger kick never does less, which can fail where the atom runs into others or can take them with it. Where that seemed likely, a weaker kick was tried too.", "limits": "This is one site and one direction, and counts only the first flight. What leaves is taken to be neutral, and the electrons stay in their lowest state that was found. Their total spin is free to change, which a real flight may be too quick for, and would then cost more. There are no vibrations, which would spread the threshold, and no spin–orbit coupling, which would lower it for a heavy open-shell atom. It isn't the ion energy at which sputtering begins, since an ion passes on only part of its energy, and that has to be turned outwards.", "check_against_measurements": "Three thresholds in r²SCAN were checked against electron-beam damage. A threshold's largest part is the energy to free an atom, which was checked by 24 elements' cohesive energies, without zero-point or spin–orbit terms. In r²SCAN those are a mean of 0.36 eV (6%) off, and the differences between elements 0.51 eV (25%), of which 94% have the right sign. The three thresholds meet the marks that were set beforehand, and those differences miss theirs, of 20%. Neither check has a surface of this sort, so it's unchecked.", "slab": "Zn₆₄O₆₄, over 134 Å². The slab was cut from the bulk crystal, with 4 bilayers, of which the lowest 2 are held. Its back is bare and relaxed. Its lattice is r²SCAN+rVV10's, from our DFT code. Its free atoms were relaxed in r²SCAN in VASP, to a largest force of 0.03 eV/Å.", "threshold_in_r²SCAN": {"eV": 6.89, "between_eV": [6.701, 7.07], "found": "as the middle of those two kicks, to within 2.7%", "the_O_leaves_just_above_it_as": "O", "ratio_to_the_frozen_removal_energy": 1.1}, "the_kicked_atoms": {"about": "In r²SCAN, before the kick. Bonds are judged by distance, up to 1.25 times the covalent radii's sum, but none is counted between a compound's cations, and only one for an H on a non-metal. Bader's charges scatter by about 0.1 e between like atoms.", "kicked_mass_Da": 16.0, "depth_of_the_O_under_the_highest_atom_Å": 0.0, "bonds_to_the_rest_Å": {"O–Zn": [1.85, 1.91, 1.91]}, "Bader_charges_e": {"the_kicked_O": -1.22, "mean_of_the_atoms_that_hold_it": {"Zn": 1.25}}, "the_slab's_gap_on_these_k_points_eV": 1.25}, "frozen_removal_energy": {"about": "The energy to take the kicked atoms far away with every atom frozen, theirs and the slab's, as single points on the r²SCAN structure. The slab and the free atoms are each neutral, and each the lowest that a few starting spins led to. The other methods start from r²SCAN's electronic states, and only rVV10 has long-range dispersion. Nothing relaxes, so it's more than a desorption energy.", "eV": {"r²SCAN": 6.25, "r²SCAN+rVV10": 6.32, "PBEsol": 6.48, "RPBE": 5.47, "HSE06": 6.0}, "the_methods": "agree that it costs energy", "spread_eV": 1.01, "spread_%_of_r²SCAN's": 16.2, "moments_in_r²SCAN_μB": {"free O": 2, "the slab that is left": 0.0}}, "trials_in_r²SCAN": [{"kick_eV": 6.701, "outcome": "the O turned back", "after_fs": 138, "steps_calculated": 65, "highest_rise_Å": 3.12, "gained_by_changes_of_spin_state_eV": 0.09, "drift_of_the_total_energy_%_of_the_kick": 1.6}, {"kick_eV": 7.07, "outcome": "O leaves", "after_fs": 85, "steps_calculated": 50, "highest_rise_Å": 3.58, "kinetic_energy_along_the_normal_eV": 0.39, "binding_that_remains_eV": 0.09, "spare_eV": 0.23, "gained_by_changes_of_spin_state_eV": 0.1, "drift_of_the_total_energy_%_of_the_kick": 1.1}, {"kick_eV": 9.05, "outcome": "O leaves", "after_fs": 50, "steps_calculated": 40, "highest_rise_Å": 3.52, "kinetic_energy_along_the_normal_eV": 2.57, "binding_that_remains_eV": 0.11, "spare_eV": 2.4, "gained_by_changes_of_spin_state_eV": 0.55, "drift_of_the_total_energy_%_of_the_kick": 0.8}], "the_slowest_flight_that_left": {"about": "In r²SCAN, after the kick of 7.07 eV. The rise, the kinetic energy and the pull are along the normal, for the centre of mass of the kicked atoms with any ligands that hung on them, less any that have broken away. Their moment is that within the PAW spheres, which hold only part of it.", "columns": ["fs", "rise_Å", "kinetic_energy_eV", "the_cell's_potential_energy_eV", "pull_back_eV_per_Å", "moment_μB"], "rows": [[5.95, 0.54, 6.17, 0.92, 3.21, 0.0], [12.71, 1.07, 4.03, 2.99, 4.47, 0.0], [19.88, 1.5, 2.27, 4.55, 3.22, 0.52], [30.82, 2.01, 1.47, 5.16, 1.32, 1.2], [43.82, 2.5, 0.93, 5.53, 0.91, 1.32], [61.75, 3.03, 0.56, 5.78, 0.49, 1.44], [82.11, 3.51, 0.4, 6.04, 0.21, 1.51]], "hardest_pull_eV_per_Å": 4.47, "at_a_rise_of_Å": 1.07, "as_O_comes_clear": {"angle_from_the_normal_deg": 42, "kinetic_energy_of_its_sideways_motion_eV": 0.32, "kinetic_energy_of_the_slab_eV": 0.37, "largest_move_of_an_atom_of_the_slab_Å": 0.55}}, "least_energy_of_a_particle_that_could_give_the_kick": {"about": "By the kinematics of one elastic head-on collision, from the r²SCAN threshold. They hold only for one direct hit from behind the atom, as by an electron that has crossed a thin foil, and aren't thresholds for a plasma's ions.", "an_ion_eV": {"He": 10.8, "Ne": 6.98, "Ar": 8.43, "Kr": 12.8, "Xe": 17.8}, "an_electron_keV": 48.0}, "tests_of_the_method": {"The frozen removal energy in r²SCAN on a shifted 2×2 mesh": {"eV": 6.51, "difference_eV": 0.26, "difference_%": 4.1}}, "structure": {"about": "In Å, with atoms counted from 0.", "cell": [[12.903, 0.0, 0.0], [0.0, 10.392, 0.0], [0.0, 0.0, 23.3]], "symbols": ["Zn", "Zn", "Zn", "Zn", "Zn", "Zn", "Zn", "Zn", "O", "O", "O", "O", "O", "O", "O", "O", "Zn", "Zn", "Zn", "Zn", "Zn", "Zn", "Zn", "Zn", "O", "O", "O", "O", "O", "O", "O", "O", "Zn", "Zn", "Zn", "Zn", "Zn", "Zn", "Zn", "Zn", "O", "O", "O", "O", "O", "O", "O", "O", "Zn", "Zn", "Zn", "Zn", "Zn", "Zn", "Zn", "Zn", "O", "O", "O", "O", "O", "O", "O", "O", "Zn", "Zn", "Zn", "Zn", "Zn", "Zn", "Zn", "Zn", "O", "O", "O", "O", "O", "O", "O", "O", "Zn", "Zn", "Zn", "Zn", "Zn", "Zn", "Zn", "Zn", "O", "O", "O", "O", "O", "O", "O", "O", "Zn", "Zn", "Zn", "Zn", "Zn", "Zn", "Zn", "Zn", "O", "O", "O", "O", "O", "O", "O", "O", "Zn", "Zn", "Zn", "Zn", "Zn", "Zn", "Zn", "Zn", "O", "O", "O", "O", "O", "O", "O", "O"], "positions": [[1.607, 5.359, 2.344], [1.607, 0.163, 2.344], [4.833, 5.359, 2.344], [4.833, 0.163, 2.344], [8.059, 5.359, 2.344], [8.059, 0.163, 2.344], [11.284, 5.359, 2.344], [11.284, 0.163, 2.344], [1.611, 1.972, 2.0], [1.611, 7.168, 2.0], [4.837, 1.972, 2.0], [4.837, 7.168, 2.0], [8.062, 1.972, 2.0], [8.062, 7.168, 2.0], [11.288, 1.972, 2.0], [11.288, 7.168, 2.0], [12.901, 2.578, 2.815], [12.901, 7.774, 2.815], [3.224, 2.578, 2.815], [3.224, 7.774, 2.815], [6.45, 2.578, 2.815], [6.45, 7.774, 2.815], [9.676, 2.578, 2.815], [9.676, 7.774, 2.815], [12.897, 4.541, 2.964], [12.897, 9.737, 2.964], [3.22, 4.541, 2.964], [3.22, 9.737, 2.964], [6.446, 4.541, 2.964], [6.446, 9.737, 2.964], [9.672, 4.541, 2.964], [9.672, 9.737, 2.964], [-0.001, 5.179, 4.878], [-0.001, 10.376, 4.878], [3.225, 5.179, 4.878], [3.225, 10.376, 4.878], [6.45, 5.179, 4.878], [6.45, 10.376, 4.878], [9.676, 5.179, 4.878], [9.676, 10.376, 4.878], [0.003, 1.941, 4.765], [0.003, 7.137, 4.765], [3.228, 1.941, 4.765], [3.228, 7.137, 4.765], [6.454, 1.941, 4.765], [6.454, 7.137, 4.765], [9.68, 1.941, 4.765], [9.68, 7.137, 4.765], [1.616, 2.556, 5.675], [1.616, 7.752, 5.675], [4.841, 2.556, 5.675], [4.841, 7.752, 5.675], [8.067, 2.556, 5.675], [8.067, 7.752, 5.675], [11.293, 2.556, 5.675], [11.293, 7.752, 5.675], [1.612, 4.53, 5.758], [1.612, 9.726, 5.758], [4.838, 4.53, 5.758], [4.838, 9.726, 5.758], [8.064, 4.53, 5.758], [8.064, 9.726, 5.758], [11.289, 4.53, 5.758], [11.289, 9.726, 5.758], [1.612, 5.161, 7.647], [1.612, 10.357, 7.647], [4.838, 5.161, 7.646], [4.838, 10.357, 7.647], [8.063, 5.161, 7.647], [8.063, 10.358, 7.647], [11.289, 5.161, 7.647], [11.289, 10.357, 7.647], [1.612, 1.941, 7.566], [1.612, 7.137, 7.566], [4.837, 1.94, 7.566], [4.838, 7.137, 7.566], [8.063, 1.941, 7.566], [8.063, 7.136, 7.566], [11.289, 1.941, 7.565], [11.289, 7.137, 7.566], [-0.001, 2.588, 8.458], [-0.001, 7.785, 8.458], [3.225, 2.588, 8.458], [3.225, 7.785, 8.458], [6.45, 2.588, 8.457], [6.451, 7.784, 8.458], [9.677, 2.589, 8.457], [9.676, 7.784, 8.458], [-0.001, 4.548, 8.571], [-0.001, 9.744, 8.571], [3.225, 4.547, 8.571], [3.225, 9.744, 8.571], [6.45, 4.548, 8.571], [6.451, 9.744, 8.571], [9.676, 4.548, 8.571], [9.676, 9.743, 8.571], [12.902, 5.169, 10.527], [-0.001, 10.365, 10.527], [3.225, 5.169, 10.527], [3.225, 10.365, 10.527], [6.452, 5.169, 10.527], [6.45, 10.365, 10.527], [9.676, 5.169, 10.527], [9.677, 10.365, 10.527], [-0.002, 1.943, 10.379], [12.902, 7.139, 10.379], [3.225, 1.943, 10.379], [3.224, 7.139, 10.379], [6.449, 1.943, 10.378], [6.451, 7.139, 10.379], [9.677, 1.943, 10.378], [9.675, 7.139, 10.379], [1.611, 2.751, 11.026], [1.612, 7.949, 11.026], [4.837, 2.754, 11.026], [4.838, 7.946, 11.026], [8.063, 2.749, 11.026], [8.063, 7.95, 11.025], [11.289, 2.753, 11.025], [11.289, 7.947, 11.026], [1.612, 4.568, 11.366], [1.612, 9.766, 11.366], [4.838, 4.57, 11.367], [4.838, 9.763, 11.366], [8.064, 4.566, 11.364], [8.063, 9.767, 11.367], [11.289, 4.57, 11.367], [11.29, 9.764, 11.366]], "held_atoms": [0, 1, 2, 3, 4, 5, 6, 7, 8, 9, 10, 11, 12, 13, 14, 15, 16, 17, 18, 19, 20, 21, 22, 23, 24, 25, 26, 27, 28, 29, 30, 31, 32, 33, 34, 35, 36, 37, 38, 39, 40, 41, 42, 43, 44, 45, 46, 47, 48, 49, 50, 51, 52, 53, 54, 55, 56, 57, 58, 59, 60, 61, 62, 63], "kicked_atoms": [120], "direction_of_the_kick": [0, 0, 1], "moves_of_over_0.2_Å_by_the_end_of_the_trial_at_7.07_eV": {"Zn 96": [0.19, -0.11, 0.11], "Zn 98": [-0.19, -0.11, 0.11], "O 104": [0.14, 0.11, 0.16], "O 106": [-0.14, 0.11, 0.16], "Zn 112": [0.0, 0.44, 0.32], "O 120": [0.0, -1.22, 3.58]}}, "run_times": ["r²SCAN relaxation in VASP (128 atoms): 936 s on 32 vCPUs (AMD EPYC).", "single point in VASP (r²SCAN), 6 runs (127 to 128 atoms): 194 to 583 s each on 32 vCPUs (AMD EPYC, Intel Xeon).", "single points of a free atom or molecule in VASP, in several spin states (r²SCAN) (1 atoms): 37 s on 16 vCPUs (AMD EPYC).", "a leg of a r²SCAN trajectory in VASP, 9 runs (128 atoms): 1,702 to 7,844 s each on 32 vCPUs (AMD EPYC, Intel Xeon).", "single points in VASP (r²SCAN, r²SCAN+rVV10, PBEsol, RPBE), 2 runs (127 to 128 atoms): 228 to 1,244 s each on 32 vCPUs (AMD EPYC, Intel Xeon).", "single points of a free atom or molecule in VASP, in several spin states (r²SCAN, r²SCAN+rVV10, PBEsol, RPBE) (1 atoms): 45 s on 16 vCPUs (AMD EPYC).", "r²SCAN single point in VASP, with Bader's charges by critic2 (128 atoms): 149 s on 32 vCPUs (AMD EPYC).", "single points in VASP (r²SCAN, HSE06), 2 runs (127 to 128 atoms): 1,143 to 1,572 s each on 32 vCPUs (AMD EPYC, Intel Xeon).", "single points of a free atom or molecule in VASP, in several spin states (r²SCAN, HSE06) (1 atoms): 55 s on 16 vCPUs (AMD EPYC)."]}